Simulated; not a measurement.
{"title": "A matched pair for the selective deposition of TaN: Ta(NMe₂)₅, with BuSH as the inhibitor, on W(110) and on SiOCH", "precursor": "Ta(NMe₂)₅ [pentakis(dimethylamido)tantalum]", "inhibitor": "BuSH [butanethiol]", "co-reactant": "NH₃ [ammonia]", "series": ["Selective deposition: Ta(NMe₂)₅ [pentakis(dimethylamido)tantalum], after each inhibitor, on two surfaces. The first is bare W(110), and the second is methylated amorphous SiO₂ (a model of SiOCH), with 2.8 Si–CH₃ and 1.4 OH per nm²"], "method": "Plane-wave PAW DFT, on periodic slabs. Learned potentials quenched any glass and proposed the poses and paths, and r²SCAN+rVV10 refined the lowest, so it gives the structures, bond lengths and charges. The other functionals' energies are single points on those structures, with hybrids only where the slab has a gap. A lower pose or path may exist, and only a few sorts of first reaction were searched. On a layer those were up to three sorts at what is left of the surface, and one attack on the inhibitor.", "known_errors": "Such calculations failed our test of whether they predict a measured selectivity. A kinetic rule, which we fixed beforehand, turned their energies into a call of growth on one surface, on the other, or with no selectivity. It was right for 22 of 50 published cases (44%), where always saying “no selectivity” is right for 25. Of the 25 selective cases it got 6 and had 3 backwards, and it called 9 of the other 25 selective. Where all the functionals agreed it was right for 19 of 38. On 24 further cases it got 11, as does that same guess. This tests the slabs, the energies and that rule together, and says nothing of any one energy's accuracy. The simpler comparisons of rates that are given here weren't tested themselves, and neither they nor the methods' agreement should be read as a forecast of whether or where a film grows. Each surface is one small, ideal patch, which is taken to stay as it is. A rate is that of the most reactive site that was found, however scarce, so a face with few such sites can seem as reactive as one with many. Steps, grain boundaries, dirt, later reactions, the precursor's decomposition in the gas and the growth of nuclei are left out, so a ratio of first steps' rates isn't a film's selectivity. This method's transition states missed our check against measurements: r²SCAN+rVV10 put 18 of 19, mostly of small molecules on silicon and metals, lower against the gas than experiments do, and was off by 0.38 eV on average (76% of their mean size, or 3.7 decades in a rate at 250 °C), and rev-vdW-DF2 by 0.30 eV (59%). A second check judged r²SCAN+rVV10's mean errors by pass marks that we fixed beforehand. Its measurements are mostly of small molecules, and its desorptions mostly of weakly bound ones, near 200 K. The 55 free-energy barriers to desorption from metals were 22% off, mostly too high, which passes, but is no better than guessing one value for all (rev-vdW-DF2 was 30% off, mostly too low, and misses). Without Au and Ag r²SCAN+rVV10's error is 32%, which would miss. The 31 on bare oxides and graphite were 18% off, which passes (rev-vdW-DF2 was 29% off, and misses). The 20 prefactors of desorption were 1.5 decades off, mostly too high, which only just passes, but is no better than guessing one value for all. The 16 free-energy barriers to a first reaction on metals were 26% off, mostly too low, which misses (rev-vdW-DF2 was 26% off, mostly too low, and misses). The 14 free-energy barriers to a layer's decomposition on metals were 51% off, mostly too high, which misses, and is no better than guessing one value for all (rev-vdW-DF2 was 50% off, and misses). The worst was four times too high, in a perfect layer that left its fragments no free site, and 3 more layers gave no value. The 10 chances that a precursor reacts at a collision were 4.2 decades off, too high in 8, which misses, and is no better than guessing one value for all (rev-vdW-DF2 was 4.0 decades off, too high in 8, and misses). About half of those references are our estimates from the dose that saturates a face, whereas the calculation is for its best site. The 12 chances that H₂ or CH₄ reacts at a collision with a metal were 1.6 decades off, too high in 12, which passes (rev-vdW-DF2 was 1.0 decades off, too high in 10, and passes). The 43 full layers' densities were 27% off, which misses. On metals the outcome was right for 42 of 43 molecules that react on heating, and 18 of 27 that leave whole, which misses. Another 5 of its slowest cases hadn't ended. No rate was checked for a precursor of Mo, Ru or Hf, on a native oxide, or for any precursor on a layer. The SiOCH slab may not be in its lowest form. ", "definitions": "Energies are electronic ones, in eV, with no zero-point term. A binding energy, a top and a reaction energy count from the surface and the molecule apart, and are negative where they lie lower. A reaction's top is its highest saddle, or what stands in for one, and its products may lie higher still. Its barrier is that top above the whole molecule's bound state, as it's given. No barrier was searched between that state and the gas or a path's start, so the desorption barrier is taken as the binding's size. A reaction's values are those of the site where its path was followed, and its product may lie lower at another. A table of the fastest reaction's rates takes each method's own fastest at each temperature. But on a layer each reaction's way in from the gas was followed too, and gives the top where it's the harder step. A layer's loss counts from the intact layer, with any co-reactant apart. It's that of one of the better-held molecules, so a weaker one may go sooner, and the last ones later. A method that has no value for it is given r²SCAN+rVV10's in the fates. Those and the uptakes are a freshly dosed layer's, before any co-reactant. A star marks what is bound to the surface, and ·H a molecule or ligand that has taken up a hydrogen.", "rates": {"about": "Rates are by transition-state theory, from each named method's energies on r²SCAN+rVV10's structures, with a value for each temperature. The spread is the range of the methods' logarithms. rev-vdW-DF2 and optB88-vdW are close kin, so their agreement shows little. Gases are ideal, with their translation, rigid rotation, symmetry number and spin. Calculated vibrations are r²SCAN+rVV10's harmonic ones, of the whole molecule and of the surface's light atoms that it engages. A small imaginary one counts as real, and any under 50 cm⁻¹ is raised to that. Estimated vibrations come from a rule of ours, which turns a gas's rigid motions into soft vibrations and is fitted to calculated ones, so their prefactors are only typical ones. On 919 calculated states, most of them outside that fit, it misses the free energy's thermal part by 12% on average (about 13-fold in a rate at 280 °C), and by far more with bulky ligands, so it's shifted to match a like calculated state where there is one. For a bulky precursor that is bonded or reacting on an insulator's layer, that shift instead comes from fits of ours to how tightly its structure is held, made on about 4,000 calculated states. With each face left out in turn, they miss those states' thermal part by 5% on average (about threefold in a rate at 250 °C). They're less sure in the most crowded states, and at a top that is no saddle. On a conductor's layer the same fits are used, and are less sure, since they were made on insulators. They're corrected there by half of their mean miss on the clean face, for that precursor or else for others. Every site is taken to cover 0.2 nm², to match the calculated one, to ignore its neighbours and to trap each molecule that strikes it while it's empty. Desorption follows from that by detailed balance. “At once” marks a constant over kT/h, about 10¹³ s⁻¹, where this theory fails and no spread is given. A reaction's rate is how fast an unreacted site is converted for good, if that were its only reaction. A product can fall back until its by-product leaves, or until a further step uses it up, which is assumed to take a second. Only the time that a site spends unreacted is counted, so a rate can exceed that step's. A reaction with no barrier, whose product lies below the bound molecule, is taken straight from the gas, with no wait as that molecule, so its rate is an upper limit. A layer's group that leaves as a molecule counts as lost only once it's in the gas. An H atom that splits off an arriving molecule on a metal is assumed not to return. The rate includes the wait for a molecule, so it can't exceed the collisions, and methods that all reach that limit may still differ on the barrier. Tunnelling, other conformers and a weakly bound molecule's free gliding are left out, so the spread isn't the whole error. These are single steps on an ideal face, and not rates of growth.", "celsius": [150, 250, 350], "pressures_Pa": {"precursor": 10, "inhibitor": 100, "co-reactant": 100}}, "surfaces": {"W(110)": {"is": "bare W(110)", "work_function_eV": {"r²SCAN+rVV10": 4.99}}, "SiOCH": {"is": "methylated amorphous SiO₂ (a model of SiOCH), with 2.8 Si–CH₃ and 1.4 OH per nm²", "note": "This is one patch of 1.5 nm² of one glass, whose sites differ from each other and from other patches'. It has strained small rings, and hollows about 5 Å deep. Its methyls are all on top, where a real low-k film also has them inside, and often pores.", "slab's_band_edges_from_the_vacuum_eV": {"r²SCAN+rVV10": {"highest_filled": -7.73, "lowest_empty": -1.43}, "HSE06-D3(BJ)": {"highest_filled": -8.57, "lowest_empty": -1.24}}}}, "precursor_on_the_clean_surfaces": {"W(110)": {"cell": "1.13 nm², 64 atoms before the gas, 3×3 k-points and 510 eV", "doubts": ["Some of these results are doubtful; see the notes after them."], "whole_molecule": {"held_by": "3 bonds between its N and the face's W, 3 bonds between its Ta and the face's W and 1 bond between its C and the face's W", "shortest_distances_Å": {"its N to the face's W": 2.2, "its Ta to the face's W": 2.96, "its C to the face's W": 2.66}, "its_most_stretched_bond": "Ta–N, by 24%", "bader_charge_of_the_bound_molecule_e": -0.85, "binding_energy_eV": {"r²SCAN+rVV10": -2.64, "rev-vdW-DF2": -2.05, "optB88-vdW": -1.92, "spread": "0.72 eV (27%)"}, "vibrations": "calculated", "desorption": {"log10_prefactor_per_second_at_250_C": 22.4, "log10_rate_constant_per_second": {"r²SCAN+rVV10": [-9.5, -3.4, 0.8], "rev-vdW-DF2": [-2.5, 2.3, 5.5], "optB88-vdW": [-0.9, 3.6, 6.6], "spread": [8.6, 7.0, 5.8]}}}, "fastest_reaction_by_r²SCAN+rVV10_at_250_C": {"equation": "Ta(NMe₂)₅ → Ta(NMe₂)₄* + NMe₂*", "doubts": ["Some of these results are doubtful; see the notes after them."], "sort": "scission of its Ta–NMe₂ bond", "lengths_at_its_top_Å": {"Ta–N, parting": 2.6}, "bader_charge_of_the_gas's_atoms_at_its_end_e": -0.93, "reaction_energy_eV": {"r²SCAN+rVV10": -4.32, "rev-vdW-DF2": -3.7, "optB88-vdW": -3.63, "spread": "0.69 eV (16%)"}, "vibrations": "calculated", "log10_prefactor_per_second_at_250_C": 12.4, "notes_on_the_results": {"doubts": ["Its reaction energy is that of a lower form of the product, to which no way was calculated."]}}, "other_reactions": [{"equation": "Ta(NMe₂)₅ → C₁₀H₂₉N₅Ta* + H*, by C–H scission", "doubts": ["Some of these results are doubtful; see the notes after them."], "r²SCAN+rVV10": {"reaction_energy_eV": -4.2}, "notes_on_the_results": {"doubts": ["No path was found.", "Its reaction energy is that of a lower form of the product, to which no way was calculated."]}}], "notes_on_the_results": {"doubts": ["The bound molecule has a bond far longer than in the gas (Ta–N, by 24%), so it's only loosely called whole."]}}, "SiOCH": {"cell": "1.45 nm², 109 atoms before the gas, 1×1 k-points and 540 eV", "whole_molecule": {"held_by": "1 hydrogen bond between its N and the face's H", "shortest_distances_Å": {"its N to the face's H": 1.73}, "bader_charge_of_the_bound_molecule_e": 0.07, "binding_energy_eV": {"r²SCAN+rVV10": -0.96, "rev-vdW-DF2": -0.87, "optB88-vdW": -1.21, "HSE06-D3(BJ)": -1.04, "ωB97M-V": -0.99, "spread": "0.34 eV (35%)"}, "vibrations": "calculated", "desorption": {"log10_prefactor_per_second_at_250_C": 19.6, "log10_rate_constant_per_second": {"r²SCAN+rVV10": [9.5, 11.4, 12.8], "rev-vdW-DF2": [10.6, 12.3, "at once"], "optB88-vdW": [6.5, 9.0, 10.7], "HSE06-D3(BJ)": [8.6, 10.7, 12.1], "ωB97M-V": [9.2, 11.2, 12.5], "spread": [4.1, 3.3, null]}}}, "fastest_reaction_by_r²SCAN+rVV10_at_250_C": {"equation": "O–H* + Ta(NMe₂)₅ → O–Ta(NMe₂)₄* + HNMe₂", "sort": "exchange of its NMe₂ with the face's O–H", "lengths_at_its_top_Å": {"O–H, parting": 1.16, "H–N, forming": 1.33, "Ta–O, forming": 3.36}, "reaction_energy_with_the_by_product_in_the_gas_eV": {"r²SCAN+rVV10": -1.38, "rev-vdW-DF2": -1.3, "optB88-vdW": -1.61, "HSE06-D3(BJ)": -1.58, "ωB97M-V": -1.5, "spread": "0.31 eV (22%)"}, "desorption_barrier_of_the_by_product_eV": {"r²SCAN+rVV10": 0.32, "rev-vdW-DF2": 0.19, "optB88-vdW": 0.34, "HSE06-D3(BJ)": 0.18, "ωB97M-V": 0.4, "spread": "0.22 eV (69%)"}, "vibrations": "calculated"}}}, "inhibitor_on_the_clean_surfaces": {"W(110)": {"cell": "1.13 nm², 64 atoms before the gas, 3×3 k-points and 510 eV", "whole_molecule": {"held_by": "2 bonds between its S and the face's W", "shortest_distances_Å": {"its S to the face's W": 2.42}, "bader_charge_of_the_bound_molecule_e": -0.22, "binding_energy_eV": {"r²SCAN+rVV10": -2.16, "rev-vdW-DF2": -1.87, "optB88-vdW": -1.83, "spread": "0.33 eV (15%)"}, "vibrations": "calculated", "desorption": {"log10_prefactor_per_second_at_250_C": 18.3, "log10_rate_constant_per_second": {"r²SCAN+rVV10": [-6.5, -1.8, 1.4], "rev-vdW-DF2": [-3.0, 1.1, 3.8], "optB88-vdW": [-2.5, 1.5, 4.2], "spread": [4.0, 3.3, 2.8]}}}, "fastest_reaction_by_r²SCAN+rVV10_at_250_C": {"equation": "BuSH → SBu* + H*, by S–H scission", "doubts": ["Some of these results are doubtful; see the notes after them."], "sort": "scission of its S–H bond", "bader_charge_of_the_gas's_atoms_at_its_end_e": -1.09, "reaction_energy_eV": {"r²SCAN+rVV10": -3.86, "rev-vdW-DF2": -3.41, "optB88-vdW": -3.32, "spread": "0.54 eV (14%)"}, "vibrations": "calculated", "notes_on_the_results": {"doubts": ["No barrier was found on the path to its product, so its rate is an upper limit."]}}, "other_reactions": [{"equation": "BuSH → C₄H₉* + S* + H*, in which further bonds part too", "doubts": ["Some of these results are doubtful; see the notes after them."], "r²SCAN+rVV10": {"reaction_energy_eV": -5.55}, "notes_on_the_results": {"doubts": ["Bonds other than its own changed too, and the energies include that.", "A path with a saddle 0.62 eV lower was passed over, for its poorer product or its other stages.", "Its reaction energy is that of a lower form of the product, to which no way was calculated."]}}]}, "SiOCH": {"cell": "1.45 nm², 109 atoms before the gas, 1×1 k-points and 540 eV", "whole_molecule": {"held_by": "1 hydrogen bond between its S and the face's H and 1 hydrogen bond between its H and the face's O", "shortest_distances_Å": {"its S to the face's H": 2.22, "its H to the face's O": 2.27}, "bader_charge_of_the_bound_molecule_e": 0.06, "binding_energy_eV": {"r²SCAN+rVV10": -0.76, "rev-vdW-DF2": -0.75, "optB88-vdW": -0.96, "HSE06-D3(BJ)": -0.87, "ωB97M-V": -0.77, "spread": "0.21 eV (28%)"}, "vibrations": "calculated", "desorption": {"log10_prefactor_per_second_at_250_C": 16.9, "log10_rate_constant_per_second": {"r²SCAN+rVV10": [9.3, 10.8, 11.7], "rev-vdW-DF2": [9.4, 10.8, 11.8], "optB88-vdW": [6.8, 8.8, 10.1], "HSE06-D3(BJ)": [7.9, 9.6, 10.8], "ωB97M-V": [9.1, 10.6, 11.6], "spread": [2.6, 2.0, 1.7]}}}, "fastest_reaction_by_r²SCAN+rVV10_at_250_C": {"equation": "OH* + BuSH → SBu* + H₂O", "sort": "condensation of its S–H with the face's O–H group", "lengths_at_its_top_Å": {"S–H, parting": 1.76, "Si–O, parting": 1.8, "H–O, forming": 1.11, "Si–S, forming": 2.4}, "reaction_energy_with_the_by_product_in_the_gas_eV": {"r²SCAN+rVV10": 0.29, "rev-vdW-DF2": 0.25, "optB88-vdW": 0.14, "HSE06-D3(BJ)": 0.13, "ωB97M-V": 0.24, "spread": "0.16 eV (55%)"}, "desorption_barrier_of_the_by_product_eV": {"r²SCAN+rVV10": 0.32, "rev-vdW-DF2": 0.26, "optB88-vdW": 0.31, "HSE06-D3(BJ)": 0.26, "ωB97M-V": 0.28, "spread": "0.06 eV (19%)"}, "vibrations": "calculated and estimated", "log10_prefactor_per_second_at_250_C": 11.5}, "other_reactions": [{"equation": "BuSH → SBu* + H*, by S–H scission, opening one of the face's Si–O bonds", "r²SCAN+rVV10": {"reaction_energy_eV": -0.4}, "notes_on_the_results": {"doubts": ["At 250 °C its product mostly falls back."]}}]}}, "inhibitor_layers": {"W(110)": {"form": "a layer of C₄H₉S from BuSH, held by S–W bonds (BuSH → C₄H₉S* + ½ H₂)", "molecules_in_the_cell": 9, "molecules_per_nm2": 6.1, "height_Å": 8.1, "bonds_to_the_face": {"S–W": {"for_each_molecule": 2.9, "mean_Å": 2.48}}, "share_of_the_face_hidden_from_above": 0.99, "widest_opening_from_above_Å": 0.4, "widest_opening_with_one_missing_Å": 3.0, "energy_of_adding_the_first_eV": {"r²SCAN+rVV10": -2.84, "rev-vdW-DF2": -2.58, "optB88-vdW": -2.56, "spread": "0.28 eV (10%)"}, "loss_by_heat": {"equation": "C₄H₉S* → C₄H₉* + S*", "doubts": ["Some of these results are doubtful; see the notes after them."], "vibrations": "calculated and estimated", "notes_on_the_results": {"doubts": ["By r²SCAN+rVV10 at 250 °C its product mostly falls back, so its rate of crossing is an upper limit on its decomposing by this path.", "In C₄H₉S* → C₄H₉* + S* nothing was followed to the gas. Its products were reached by no joined path, and may still lie far above their lowest places. So the molecule may decompose nearly as fast as it crosses that top.", "Its reaction energy is that of a lower form of the product, to which no way was calculated.", "The layer is crowded, in that its weakest molecule gains 0.6 eV less than a lone one in r²SCAN+rVV10. Any one molecule's loss can relieve that, so a fast loss may only thin the layer."]}}, "loss_by_NH₃": {"equation": "C₄H₉S* + NH₃ → BuSH + NH₂*", "doubts": ["Some of these results are doubtful; see the notes after them."], "vibrations": "calculated", "notes_on_the_results": {"doubts": ["This is of NH₃'s binding. The face has rearranged under the bound molecule, in that 1 of its W–S bonds parted. The binding includes that, and no barrier to it was searched for.", "The layer is crowded, in that its weakest molecule gains 0.6 eV less than a lone one in r²SCAN+rVV10. Any one molecule's loss can relieve that, so a fast loss may only thin the layer."]}}}, "SiOCH": {"no_layer": "No layer was built, since by r²SCAN+rVV10 the whole molecule leaves within a second even at 100 °C, and no reaction that was found would leave a lasting product within an hour at 1 kPa and up to 400 °C."}}, "precursor_on_a_full_layer": {"W(110)": {"note": "These take the layer as given, though r²SCAN+rVV10 doesn't show it to stay at 150 or 250 or 350 °C.", "cell": "1.48 nm², with 210 atoms in the slab and its layer, 2×2 k-points and a cutoff of 510 eV", "not_searched": ["The clean face's reaction Ta(NMe₂)₅ → C₁₀H₂₉N₅Ta* + H*, by C–H scission wasn't searched here."], "whole_molecule": {"held_by": "no bond or hydrogen bond, going by distances", "shortest_distances_Å": {"its H to an inhibitor's H": 2.25}, "height_of_its_Ta_above_the_undisturbed_layer's_highest_heavy_atom_Å": 4.5, "bader_charge_of_the_bound_molecule_e": 0.0, "binding_energy_eV": {"r²SCAN+rVV10": -0.54, "rev-vdW-DF2": -0.48, "optB88-vdW": -0.75, "spread": "0.27 eV (50%)"}, "vibrations": "estimated", "desorption": {"log10_rate_constant_per_second": {"r²SCAN+rVV10": ["at once", "at once", "at once"], "rev-vdW-DF2": ["at once", "at once", "at once"], "optB88-vdW": [12.1, "at once", "at once"]}}}}}, "precursor_on_a_layer_with_one_molecule_missing": {"W(110)": {"note": "These take the layer as given, though r²SCAN+rVV10 doesn't show it to stay at 150 or 250 or 350 °C.", "cell": "1.48 nm², with 196 atoms in the slab and its layer, 2×2 k-points and a cutoff of 510 eV", "not_searched": ["The clean face's reaction Ta(NMe₂)₅ → C₁₀H₂₉N₅Ta* + H*, by C–H scission wasn't searched here."], "whole_molecule": {"held_by": "no bond or hydrogen bond, going by distances", "shortest_distances_Å": {"its Ta to an inhibitor's H": 3.3}, "height_of_its_Ta_above_the_undisturbed_layer's_highest_heavy_atom_Å": 3.7, "bader_charge_of_the_bound_molecule_e": 0.02, "binding_energy_eV": {"r²SCAN+rVV10": -0.67, "rev-vdW-DF2": -0.58, "optB88-vdW": -0.9, "spread": "0.32 eV (48%)"}, "vibrations": "estimated", "desorption": {"log10_rate_constant_per_second": {"r²SCAN+rVV10": ["at once", "at once", "at once"], "rev-vdW-DF2": ["at once", "at once", "at once"], "optB88-vdW": [10.2, 12.1, "at once"]}}}, "notes_on_the_results": {"doubts": ["The search met a form of the layer that lies 0.20 eV below the one that it was given, and its energies count from that."]}}}, "comparison": {"about": "These are calculated steps on ideal slabs, and no forecast of whether or where a film grows, even where the methods agree. A rule that we built on such steps called 22 of 50 published cases of selective deposition rightly (44%), where always saying “no selectivity” gets 25. What follows comes from the same states as the rates above. The precursor's uptake is how often an empty site gains it for at least a second. Where the bound molecule stays that long, every collision is assumed to count, less any that a calculated saddle before that state turns back. Otherwise it's the collisions times the chance of its likeliest reaction that leaves its central atom there. It has a range where a product can fall back or carry that atom off, or where the whole molecule, if it ignored its neighbours, would fill most sites but leaves within a second, as the further step that uses that state up takes a second or no time. Where r²SCAN+rVV10 has a by-product leave within that second, its calculated exit is the further step, and gives no range. By our own criterion the inhibitor stays where a lone molecule takes the layer's form within 100 s at 100 Pa, and then can't return to the gas within a second. A form that loses an H to a metal, or an acidic one to a bare metallic nitride's N or a metal's adsorbed O (whose hop to the metal is assumed), stays instead unless it's over 0.2 eV uphill in free energy, with that H adsorbed or gone as H₂ at 0.1 Pa, and always where we lack the H's energy. The layer is then taken to be complete, unless heat removes one of its molecules, or takes one over the top of a scission on a metal (other than a β hydrogen's), within a second, which may only thin it, and the precursor then has no rate. Nor has it where a form that wouldn't last crosses such a top, or loses one of two fragments other than H, sooner than it returns to the gas. Otherwise, where no form stays the surface is taken to be clean, though a few molecules may still break there, and where only another form does, whose layer wasn't calculated, the precursor has no rate. A layer is full by our own cut-off on what a further molecule gains, and a missing molecule's site is as it was before the inhibitor came. Further bonds, cross-links and reactions of a molecule's leftover ligands are left out, and only a few sorts of loss were searched. A form that has given off a by-product is assumed not to return, though on a hydroxylated oxide it might, by taking a neighbouring OH's proton.", "the_inhibitor's_fate": {"W(110)": {"r²SCAN+rVV10": ["thins or decomposes", "thins or decomposes", "thins or decomposes"], "rev-vdW-DF2": ["thins or decomposes", "thins or decomposes", "thins or decomposes"], "optB88-vdW": ["thins or decomposes", "thins or decomposes", "thins or decomposes"]}, "SiOCH": {"r²SCAN+rVV10": ["reacts too slowly to stay", "reacts too slowly to stay", "reacts too slowly to stay"], "rev-vdW-DF2": ["reacts too slowly to stay", "reacts too slowly to stay", "reacts too slowly to stay"], "optB88-vdW": ["reacts too slowly to stay", "reacts too slowly to stay", "reacts too slowly to stay"], "HSE06-D3(BJ)": ["reacts too slowly to stay", "reacts too slowly to stay", "reacts too slowly to stay"], "ωB97M-V": ["reacts too slowly to stay", "reacts too slowly to stay", "reacts too slowly to stay"]}}, "log10_of_the_precursor's_uptake_on_W(110)_over_that_on_SiOCH": {"without the inhibitor": {"r²SCAN+rVV10": [0.0, 0.0, 0.0], "rev-vdW-DF2": [0.0, 0.0, 0.1], "optB88-vdW": [0.0, 0.0, 0.0], "spread": [0.0, 0.0, 0.1]}}, "at_250_C": {"without the inhibitor": "By r²SCAN+rVV10, on W(110) the precursor binds by 2.6 eV and stays, and is assumed to be taken up at every collision, which is an upper limit, as any barrier on its way in is left out. On W(110) its bound state already has a bond far longer than in the gas, and so is partly reacted. On SiOCH the precursor is taken up by reacting (O–H* + Ta(NMe₂)₅ → O–Ta(NMe₂)₄* + HNMe₂), at about 10^4 s⁻¹. Its calculated uptake is within tenfold on the two by all 3 methods. It's over 1 s⁻¹ on both by all 3 methods."}}, "run_times": {"about": "Measured hours of all the calculations that this pair draws on, most of which other records share. A card is a GPU.", "programs": ["dft", "dft", "PET-MAD-S 1.6.0", "simple-dftd3 1.7"], "r²SCAN+rVV10": {"core_hours": 2464.0}, "rev-vdW-DF2": {"core_hours": 192.72}, "optB88-vdW": {"core_hours": 206.04}, "HSE06-D3(BJ)": {"core_hours": 13.6, "card_hours": 0.04}, "ωB97M-V": {"core_hours": 35.46, "card_hours": 0.07}, "searches, and other runs": {"core_hours": 586.89, "card_hours": 0.17}}}